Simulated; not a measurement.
{"formula": "KNaS", "space_group": "Pnma", "property": "lattice thermal conductivity", "of": {"temperature_K": 600}, "method": {"name": "the phonons' Boltzmann equation with three-phonon, four-phonon and isotope scattering, and wave-like tunnelling between branches, on forces from r²SCAN", "program": "The DFT code, phono3py 4.13 and FourPhonon 1.3, with our own scripts for the force constants", "known_error": "In our tests near 300 K, some in PBEsol, crystals that were too anharmonic for this method or had imaginary modes came out at 0.3 to 4 times the measured value."}, "notes": ["The crystal is taken as perfectly ordered, and any mixing of its elements on one kind of site, as in a solid solution, would usually lower the conductivity, and greatly if their masses differ widely.", "Wavevectors q are in the reciprocal axes of the conventional cell.", "The remaining notes are on the crystal's structure and ground state.", "The gap in r²SCAN is typically 20 to 30% too narrow, by our tests."], "caution": "Some of these results are doubtful; see the notes after them.", "values": {"conductivity_W_per_m_K": null}, "structure": {"cell": {"a": 7.783, "b": 4.632, "c": 8.297}, "sites": [["K", "4c", 0.0121, 0.25, 0.1845], ["Na", "4c", 0.146, 0.25, 0.5757], ["S", "4c", 0.282, 0.25, 0.8953]], "relaxed_in": "r²SCAN", "starting_structure": "a calculated one from the Materials Project"}, "ground_state": {"method": "r²SCAN", "program": "dft", "energy_above_hull_meV_per_atom": 0, "magnetic_order": "none"}, "notes_on_the_results": {"notes": ["The conductivity isn't settled, since in displacements as large as thermal motion's at 600 K the cubic forces are 33.9% of the harmonic ones, and we trust force constants of the lattice at rest only up to 30%. Its phonons' widths are on average 7.8% of their frequencies. The fitted force constants give no imaginary phonon.", "The solution itself came to 1.11 W/(m K), as a mean over directions. That and the figures below may be far off, and count as no values. In our tests, crystals that were too anharmonic mostly came out at 0.4 to 0.9 times their measured conductivities, but CuI at 4 times. The force constants were fitted to the forces in 118 randomly displaced supercells, with Born charges found by perturbation theory with r²SCAN.", "By direction, the solution came to 1.02 W/(m K) along a, 1.24 along b and 1.07 along c.", "The heat capacity is 1.64 MJ/(m³ K). In displacements as large as classical thermal motion's, the cubic forces are 34% of the harmonic ones. The strongest bonds set that figure, which says little of a loosely held atom. Over all the modes, most of which carry little heat, the phonons' widths are on average 7.8% of their frequencies, and would be 5.0% without four-phonon scattering. Four-phonon collisions make 18% of the scattering of those that carry the heat.", "Half of the heat is carried by phonons below 55 cm⁻¹, and nine tenths below 165, in a spectrum that reaches 277. Half is carried by free paths of over 6.0 nm, in modes that hold 1.5% of the heat capacity. Half is carried by phonons that are faster than 2.4 km/s, and half by those that live longer than 2.2 ps. These medians follow whichever modes still carry the heat, so more scattering can raise them.", "By frequency, in steps of 25 cm⁻¹ from zero, the shares of the heat are 13, 32, 21, 9, 4, 6, 7, 2 and 2%, with 3% above 225. By branch, counted from the lowest at each wavevector, the first 6 carry 25, 21, 23, 3, 2 and 1%, and the other 30 together 26%.", "These are the 8 modes with the largest shares of the heat on this mesh of 637 wavevectors, each with its number of equivalent wavevectors, its frequency, speed and lifetime, and their joint share: branch 3 at q = (0, 1/13, 0), ×2, 27 cm⁻¹, 4.9 km/s, 11 ps, 2.4%; branch 3 at q = (1/7, 0, 0), ×2, 30 cm⁻¹, 4.7 km/s, 9.9 ps, 2.4%; branch 3 at q = (0, 0, 1/7), ×2, 25 cm⁻¹, 4.2 km/s, 12 ps, 2.0%; branch 3 at q = (1/7, 1/13, 1/7), ×8, 50 cm⁻¹, 4.7 km/s, 2.9 ps, 2.0%; branch 3 at q = (1/7, 0, 1/7), ×4, 39 cm⁻¹, 4.5 km/s, 5.4 ps, 1.9%; branch 3 at q = (0, 1/13, 1/7), ×4, 41 cm⁻¹, 5.1 km/s, 4.3 ps, 1.9%; branch 2 at q = (1/7, 1/13, 1/7), ×8, 30 cm⁻¹, 2.9 km/s, 6.2 ps, 1.6%; branch 1 at q = (1/7, 1/13, 0), ×4, 23 cm⁻¹, 2.8 km/s, 12 ps, 1.6%. The modes nearest Γ also stand for the longer waves that the mesh misses, so their shares, and those of the lowest frequencies, depend on the mesh. The four-phonon rates are sampled at random, so the lifetime and share of a mode that is scattered mostly that way can be far off.", "It would be 19% higher without four-phonon scattering, the same with one isotope of each element, and the same by relaxation times, which treat every collision as resisting the flow. Tunnelling between modes gives 27% of it, or 0.30 W/(m K), which is left out of the shares of the heat above. Our own correction for the longest sound waves, which phono3py's mesh samples poorly, gives 8% of the conductivity. In grains of 100 nm, whose walls scatter every phonon, it is 1.02 W/(m K), or 92% as much. That includes 0.31 W/(m K) of tunnelling, which was calculated again with the walls' scattering added to the modes' widths. Of the heat in those grains, tunnelling aside, half is carried below 61 cm⁻¹ and nine tenths below 168, and the lowest three branches carry 65%. With tunnelling, the conductivity within such a grain is 0.93 W/(m K) along a, 1.15 along b and 0.99 along c. Tunnelling isn't calculated again for the mean values without four-phonon scattering and with one isotope of each element, but is held at 0.30 W/(m K).", "By the fitted force constants, the lowest optical mode at Γ is 83 cm⁻¹, with 56% of its kinetic energy on K, 31% on S and 13% on Na; and the lowest mode of the waves that double the cell, at q = (1/2, 0, 0), is 51 cm⁻¹, moving the atoms mostly along c, with 49% of its kinetic energy on K, 31% on S and 21% on Na. A mode can be low because its atoms are heavy, so these shares needn't show which atom is held most loosely.", "At 600 K its phonons are strongly damped. Heat then also shifts their frequencies, which is left out, and can change the value by a third or more.", "A separate calculation of its harmonic spectrum, by frozen waves, found no imaginary mode at its own wavevectors."]}, "run_times": {"this_property": ["Drawing of randomly displaced supercells: 2 s on 4 vCPUs (Intel Xeon).", "r²SCAN single point, 32 runs: from 10 s (48 atoms, 4 k-points) to 23 s (36 atoms, 2×2×2 k-mesh) on 4 vCPUs (AMD EPYC), summing to 9.1 min.", "r²SCAN single point, 90 runs: from 7 s (48 atoms, 6 k-points) to 17 s (60 atoms, 8 k-points) on 16 vCPUs (AMD EPYC), summing to 17 min.", "r²SCAN DFPT permittivity and Born charges with their ground state (12 atoms, 45 k-points, further k-points of its own for the field's response): 12 s on 16 vCPUs (AMD EPYC).", "phono3py and FourPhonon, phonon Boltzmann transport with three-phonon scattering and randomly sampled four-phonon processes, after a fit of force constants to given forces (12 atoms, 637 three-phonon q-points): 2.8 min on 16 vCPUs (AMD EPYC).", "Together these used 6.0 vCPU-hours."]}}